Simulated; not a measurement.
{"formula": "LaPt2Ge2", "space_group": "P2_1/c", "property": "plasma frequency and Fermi velocity", "method": {"name": "r²SCAN", "program": "The DFT code and BoltzTraP2 26.3.1", "known_error": "In our tests on 28 metals, its plasma frequencies missed the measured ones by 13% in the median and were mostly too high, most of all in the magnets Fe and FeSn, at 1.7 and 2.6 times the measured."}, "notes": ["BoltzTraP2 interpolated the bands from 2940 irreducible k-points. The sums over the Fermi surface are at 300 K, without spin–orbit coupling. The plasma frequency is Drude's, unscreened. All electrons are taken to have one mean free path λ, which isn't calculated. Correlations that make electrons heavier are left out."], "values": {"plasma_frequency_eV": 3.43, "rms_fermi_velocity_1e5_m_per_s": 4.91, "resistivity_times_mean_free_path_1e-16_ohm_m2": 21.2, "lowest_plasma_frequency_eV": 1.68, "highest_plasma_frequency_eV": 4.73, "resistivity_times_mean_free_path_along_best_axis_1e-16_ohm_m2": 11.5, "resistivity_times_mean_free_path_along_worst_axis_1e-16_ohm_m2": 82.8}, "structure": {"cell": {"a": 9.844, "b": 4.462, "c": 8.889, "beta": 90.95}, "sites": [["La", "4e", 0.2437, 0.2445, 0.1281], ["Pt", "4e", 0.1223, 0.7432, 0.3773], ["Pt", "4e", 0.4998, 0.6828, 0.1406], ["Ge", "4e", 0.0001, 0.7418, 0.1254], ["Ge", "4e", 0.3788, 0.6983, 0.3897]], "relaxed_in": "r²SCAN", "starting_structure": "a calculated one from the Materials Project"}, "ground_state": {"method": "r²SCAN", "program": "dft", "energy_above_hull_meV_per_atom": 0, "magnetic_order": "none"}, "notes_on_the_results": {"notes": ["The plasma frequency is 4.73 eV along b, 3.18 at 2° from c and 1.68 at 2° from the normal to the bc plane, with a root mean square of 3.43.", "The resistivity times λ is 11.5 × 10⁻¹⁶ Ω m² along b, 23.6 along c and 82.8 normal to the bc plane, with a harmonic mean of 21.2."]}, "run_times": {"this_property": ["r²SCAN single point with band energies, 13 runs (20 atoms, 120 k-points): from 24 s (bands at 59 k-points) to 96 s (bands at 735 k-points) on 16 vCPUs, summing to 15 min.", "BoltzTraP2, band interpolation and Boltzmann transport, 5 runs (20 atoms): from 3 s (10 bands, 59 irreducible k-points) to 52 s (10 bands, 2,940 irreducible k-points) on 4 vCPUs (AMD EPYC), summing to 70 s.", "Together these used 4.0 vCPU-hours."]}}